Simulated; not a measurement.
{"formula": "K", "space_group": "Im-3m", "property": "relaxed structure and ground state", "method": {"name": "vdW-DF3-opt2", "program": "VASP 6.6.1", "in_general": "The crystal is relaxed with density functional theory in VASP, a plane-wave PAW code, using vdW-DF3-opt2, a nonlocal van der Waals functional, with spin. DFT starts from a learned potential's guess (PET-MAD or PET-OMat) where that lies near the starting structure, and from the starting structure too where the guess goes far. A few collinear magnetic orders are tried wherever a moment survives, and the relaxation keeps the starting symmetry unless such an order lowers it. All this is at 0 K, for perfectly ordered crystals, without zero-point energy, spin–orbit coupling or a Hubbard U. VASP gives the energies, forces and stresses, and our own optimiser moves the atoms and the cell, with the stress corrected for the finite cutoff."}, "structure": {"cell": {"a": 5.17}, "sites": [["K", "2a", 0, 0, 0]], "relaxed_in": "vdW-DF3-opt2", "starting_structure": "a measured one from the Crystallography Open Database", "before_relaxation": {"space_group": "Im-3m", "cell": {"a": 5.247}, "sites": [["K", "2a", 0, 0, 0]]}}, "values": {"volume_Å3_per_atom": 69.09, "density_g_per_cm3": 0.94, "formation_energy_eV_per_atom": 0.0, "band_gap_eV": 0.0, "magnetic_order": "none"}, "measured": ["Measured at 78 K: a = 5.247 Å (Barrett, Acta Crystallographica, 1956; COD 9011007). The relaxed volume is 4.3% smaller."], "notes_on_the_results": {"notes": ["Relaxed K: space group Im-3m, 1 atom in the primitive cell, 69.09 Å³ per atom, 0.94 g/cm³", "Neighbours: K has 8 K at 4.48 Å [cube].", "Formation energy: 0.000 eV per atom, from bcc K (space group Im-3m).", "Magnetism: no moments survive from a start with parallel spins. The first, coarse run had moments, which died in the relaxation.", "Band gap (vdW-DF3-opt2): none, so it is a metal. The density of states at the Fermi level, averaged over about 0.1 eV, is 0.74 per eV per atom."]}, "run_times": {"this_calculation": ["VASP, vdW-DF3-opt2 single point (1 atom, 4×4×4 k-mesh, spin-polarised, light settings): 12 s on 16 vCPUs (AMD EPYC).", "The learned potential PET-OMat, finite-difference Hessian to precondition DFT's relaxation, 3 runs (1 atom): 8 to 9 s each on 4 vCPUs, summing to 25 s.", "VASP, vdW-DF3-opt2 relaxation, 3 runs (1 atom): from 30 s (12×12×12 k-mesh, 3 steps) to 72 s (9×9×9 k-mesh, spin-polarised, 4 steps) on 16 vCPUs, summing to 2.6 min.", "VASP, vdW-DF3-opt2 single point with band energies (1 atom, 9×9×9 k-mesh, bands at 72 k-points): 15 s on 16 vCPUs (Intel Xeon).", "Together these used 50 vCPU-minutes."]}}